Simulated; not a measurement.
{"formula": "Li4P2O7", "space_group": "P2_1/c", "property": "effective masses", "method": {"name": "r²SCAN without spin–orbit coupling or phonons, as the bare bands' conductivity masses, averaged over each edge's carriers at 300 K", "program": "The DFT code and BoltzTraP2 26.3.1", "known_error": "We have no test on bands as narrow as its holes', whose masses depend strongly on the functional, and whose real carriers often hop as small polarons, while in our tests the electrons' masses of 12 semiconductors were 8% off HSE06's."}, "notes": ["A carrier's mass is the harmonic mean over directions.", "The distance to the next band is the least at one k-point, among the states within 0.1 eV of the edge.", "Coordinates of k are in the reciprocal axes of the conventional cell.", "The remaining notes are on the crystal's structure and ground state.", "The gap in r²SCAN is typically 20 to 30% too narrow, by our tests."], "structure": {"cell": {"a": 5.172, "b": 13.865, "c": 9.413, "beta": 123.2}, "sites": [["Li", "4e", 0.1002, 0.1075, 0.4318], ["Li", "4e", 0.1447, 0.718, 0.9481], ["Li", "4e", 0.2573, 0.1745, 0.9532], ["Li", "4e", 0.2618, 0.5582, 0.4401], ["P", "4e", 0.4352, 0.0519, 0.2637], ["P", "4e", 0.4426, 0.6667, 0.7619], ["O", "4e", 0.1382, 0.0692, 0.255], ["O", "4e", 0.1444, 0.6886, 0.7488], ["O", "4e", 0.2796, 0.2214, 0.596], ["O", "4e", 0.2956, 0.6124, 0.1071], ["O", "4e", 0.3863, 0.0533, 0.088], ["O", "4e", 0.4083, 0.6705, 0.5904], ["O", "4e", 0.4495, 0.0574, 0.6642]], "relaxed_in": "r²SCAN", "starting_structure": "a measured one from the Crystallography Open Database"}, "values": {"electron_mass_mₑ": 0.61, "electron_masses_by_direction_mₑ": {"along b": 0.57, "at 11° from the normal to the bc plane": 0.63, "at 11° from c": 0.64}, "electron_density_of_states_mass_mₑ": 0.61, "effective_density_of_conduction_states_at_300_K_per_cm3": 1.2e+19, "conduction_bottom_at": "Γ", "distance_to_the_next_conduction_band_eV": 0.57, "hole_mass_mₑ": 17, "hole_masses_by_direction_mₑ": {"at 7° from c": 8.6, "at 7° from the normal to the bc plane": 30, "along b": 39}, "hole_density_of_states_mass_mₑ": 16, "effective_density_of_valence_states_at_300_K_per_cm3": 1.5e+21, "valence_top_at": "zone-boundary point k = (0.5, 0, −0.5)", "distance_to_the_next_valence_band_eV": 0.0}, "ground_state": {"method": "r²SCAN", "program": "dft", "energy_above_hull_meV_per_atom": 0, "magnetic_order": "none"}, "notes_on_the_results": {"notes": ["Two bands meet at the valence top, to within 5 meV."]}, "run_times": {"this_property": ["r²SCAN single point with band energies, 7 runs (52 atoms, 24 k-points): from 9 s (bands at 1 k-point) to 72 s (bands at 320 k-points) on 16 vCPUs (AMD EPYC), summing to 4.5 min.", "BoltzTraP2, band interpolation and Boltzmann transport (52 atoms, 14 bands, 480 irreducible k-points): 14 s on 4 vCPUs (Intel Xeon).", "Together these used 74 vCPU-minutes."]}}